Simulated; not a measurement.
{"formula": "In2CrF5", "space_group": "C2/m", "property": "band gap", "method": {"name": "HSE06, without phonons or spin–orbit coupling", "program": "dft", "known_error": "In our tests on 44 magnetic insulators of 3d metals, HSE06 missed the measured gap, mostly an edge of absorption, by 0.7 eV on average, and was usually too wide."}, "notes": ["Whether the gap is direct is judged in the zone of the magnetic cell, which is twice as large as the crystal's primitive cell and folds its bands.", "Excitations within a partly filled d shell can absorb light far below this gap.", "HSE06 with spin–orbit coupling isn't set up here for magnets.", "Spin–orbit coupling, which is left out, may change this gap.", "The remaining notes are on the crystal's structure and ground state.", "r²SCAN+U+rVV10 can choose the wrong magnetic order, or give one to a crystal that really has none."], "values": {"band_gap_eV": 2.53, "gap_type": "indirect", "least_direct_gap_eV": 2.62, "band_gap_with_spin_orbit_eV": null, "sizes_of_the_largest_moments_within_atomic_spheres_μB": {"Cr": 2.42}}, "structure": {"cell": {"a": 10.682, "b": 6.545, "c": 3.861, "beta": 100.71}, "sites": [["In", "4i", 0.3352, 0, 0.3159], ["Cr", "2a", 0, 0, 0], ["F", "2c", 0, 0, 0.5], ["F", "8j", 0.1317, 0.2001, 0.071]], "relaxed_in": "r²SCAN+U+rVV10 (U = 1 eV on Cr)", "starting_structure": "a calculated one from the Alexandria database"}, "ground_state": {"method": "r²SCAN+U+rVV10", "program": "dft", "energy_above_hull_meV_per_atom": 48, "band_gap_eV": 1.82, "magnetic_order": "antiferromagnetic"}, "notes_on_the_results": {"notes": ["The remaining notes are on the crystal's structure and ground state.", "Another structure of this formula, one built by analogy with a form of In₂VF₅, in space group P-1, lies 34 meV per atom below the crystal."]}, "run_times": {"this_property": ["HSE06 single point with band energies (16 atoms, 36 k-points, bands at 7 k-points, spin-polarised): 33 s on 16 vCPUs (AMD EPYC)."]}}